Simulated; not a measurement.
{"material": "I4/mcm Co₂B(110) on P6₃/mmc Tl(0001)", "family": "joints between two conductors", "design": {"substrate": "Tl", "film": "Co2B", "fit": 1}, "method": "One abrupt interface between two stoichiometric slabs in vacuum, at 0 K, with the film strained to the substrate. Indices are on the axes of each space group's standard setting. Each crystal was relaxed beforehand in r²SCAN+rVV10 in VASP. The learned potential PET-MAD ranked its faces and endings, and with D3 chose the arrangement, and but for magnetic metals and some other magnets set the film's thinning and inner displacements and each slab's far face, which DFT holds as they are. r²SCAN+rVV10 in our DFT code (PAW, 480 eV, dipole correction) relaxed up to 6 Å on each side of the interface, and the same atoms of each slab alone, for up to three pairs of endings. The values are those of the pair with the highest work of separation less the cost of its two cuts, which is the potential's less what the bare slabs gain in DFT.", "check_against_measurements": {"summary": "The works were compared with published values for 30 pairs. The 6 pairs of solid elements, whose values rest on estimated surface energies, were 0.27 J/m² off (root mean square), but the 24 of a metal on a carbide, nitride or boride, mostly measured as liquid drops and then raised by 28% (the median by which the solid metals' calculated surface energies exceed their liquids' measured surface tensions), were 1.3 J/m² too high on average, and their differences hardly beat predicting none (1.15 against 1.26 J/m²). The work functions of 41 faces, nearly all of elements, were 0.31 eV off, and 0.11 eV too low on average. Works between other compounds, and the distance, are unchecked. About a fifth of the library was added after this comparison: most of its magnets, ordered alloys and semimetals, every crystal of over 24 atoms, and those with Pr, Nd or a noble gas.", "properties": {"work of separation": {"bar": "missed, with an error in a change of 1.18 J/m², against a bar of 0.45 and 1.44 for predicting no change", "least_change_taken_as_resolved": "1.45 J/m²"}, "contact potential": {"bar": "missed, with an error in a change of 0.41 eV, against a bar of 0.30 and 0.82 for predicting no change", "least_change_taken_as_resolved": "0.45 eV"}}}, "warnings": ["Nothing tests how far the two crystals would react in time, or whether this interface could be grown. Other faces, endings or oxygen contents can give very different values."], "substrate": {"formula": "Tl", "space_group": "P6_3/mmc", "lattice_lengths_A": [3.499, 3.499, 5.533], "face": "(0001)", "cells_in_the_ending": 1, "outer_planes_before_relaxing": "Tl, Tl at 2.8 Å", "bare_work_function_eV": 3.66}, "film": {"formula": "Co2B", "space_group": "I4/mcm", "lattice_lengths_A": [4.914, 4.914, 4.244], "face": "(110)", "cells_in_the_ending": 1, "outer_planes_before_relaxing": "Co₂, Co at 1.2 Å, B₂ at 1.7 Å, Co at 2.3 Å", "on_the_relaxed_bare_face": "each element's outermost atom lies at a depth of 0.0 Å for Co and 1.8 Å for B", "note": "The lattice lengths are the unstrained crystal's, and the bare levels the strained film's.", "bare_work_function_eV": 5.13}, "fit": "3 cells of Co₂B(110) on 4 of Tl(0001), with [1-13] along [11-20], in 42.4 Å² and 92 atoms; the film is strained by +0.7% and −4.8% in the plane and +2.2% along its normal", "values": {"work_of_separation_J_per_m2": 2.2, "shortest_distance_across_A": 2.7, "contact_potential_eV": 1.47}, "standard_errors": {}, "definitions": {"work_of_separation_J_per_m2": "The energy to part the interface into two relaxed slabs, with the film still strained.", "shortest_distance_across_A": "The shortest distance between an atom of the substrate and one of the film.", "contact_potential_eV": "The film's work function less the substrate's, on the bare faces that join."}, "search": ["the learned potential PET-MAD, with D3's dispersion, relaxed 32 placings of 2 pairs of endings, and has a work of separation of 2.54 J/m² for this one", "Tl ends, before relaxing and in one cell of its face, in Tl, Tl at 2.8 Å", "Co₂B ends, before relaxing and in one cell of its face, in Co₂, Co at 1.2 Å, B₂ at 1.7 Å, Co at 2.3 Å", "the potential has no spin, and was given Ni in place of Co", "in the search, ferromagnetic Co₂B kept its bulk's structure throughout"], "other_endings": ["in the same DFT with Co₂B ending in Co, B₂ at 0.6 Å, Co at 1.1 Å, Co₂ at 2.3 Å, which ranks 0.63 J/m² behind: contact potential +0.74 eV and work of separation 1.78 J/m², with a bare work function of 4.40 eV for Co₂B and Co–Tl nearest across (its joined cell's furthest atom, of Tl, moved 0.59 Å)"], "bonding": "shortest distance across 2.70 Å (Co–Tl, the film's atom first); contacts within 1.17 times their covalent radii and 0.7 Å of both atoms' shortest: Co–Tl 30.7 per nm² at 2.70–2.93 Å", "structure": {"cell_A": [[6.998, 0.0, 0.0], [-3.499, 6.06, 0.0], [0.0, 0.0, 40.32]], "symbols": "Tl Tl Tl Tl Tl Tl Tl Tl Tl Tl Tl Tl Tl Tl Tl Tl Tl Tl Tl Tl Co B B Co Co Co Co B B Co Co Co Co B B Co Co Co Co B B Co Co Co Co B B Co Co Co Co B B Co Co Co Co B B Co Co Co Co B B Co Co Co Co B B Co Co Co Co B B Co Co Co Co B B Co Co Co Co B B Co Co Co", "substrate_atoms": 20, "positions_from_the_learned_potential_A": [[1.75, 1.01, 6.96], [-0.0, 2.02, 9.77], [1.75, 1.01, 12.53], [-0.3, 2.15, 15.37], [1.31, 1.24, 18.02], [-0.0, 4.04, 6.96], [-1.75, 5.05, 9.77], [0.0, 4.04, 12.53], [-2.06, 5.19, 15.29], [-0.46, 4.24, 18.01], [5.25, 1.01, 6.96], [3.5, 2.02, 9.77], [5.25, 1.01, 12.53], [3.31, 2.08, 15.47], [4.8, 1.19, 18.72], [3.5, 4.04, 6.96], [1.75, 5.05, 9.77], [3.5, 4.04, 12.53], [1.46, 5.19, 15.37], [3.08, 4.25, 18.01], [4.8, 1.18, 33.36], [4.8, 3.2, 32.78], [-0.45, 2.19, 32.78], [-0.45, 4.21, 32.2], [4.21, 0.16, 31.0], [5.39, 2.2, 31.0], [-0.45, 4.21, 29.81], [-0.45, 2.19, 29.23], [4.8, 3.2, 29.23], [4.8, 1.18, 28.65], [-1.04, 3.19, 27.45], [0.14, 5.23, 27.45], [4.8, 1.18, 26.25], [4.8, 3.2, 25.67], [-0.45, 2.19, 25.67], [-0.45, 4.21, 25.09], [4.21, 0.16, 23.9], [5.39, 2.2, 23.9], [-0.45, 4.21, 22.7], [-0.45, 2.19, 22.12], [4.8, 3.2, 22.12], [4.8, 1.18, 21.54], [-1.04, 3.19, 20.34], [0.14, 5.23, 20.34], [-2.2, 5.22, 33.36], [1.3, 1.18, 32.78], [3.05, 0.17, 32.78], [3.05, 2.19, 32.2], [4.21, 4.2, 31.0], [1.89, 0.18, 31.0], [3.05, 2.19, 29.81], [3.05, 0.17, 29.23], [1.3, 1.18, 29.23], [-2.2, 5.22, 28.65], [2.46, 1.17, 27.45], [3.64, 3.21, 27.45], [-2.2, 5.22, 26.25], [1.3, 1.18, 25.67], [3.05, 0.17, 25.67], [3.05, 2.19, 25.09], [4.21, 4.2, 23.9], [1.89, 0.18, 23.9], [3.05, 2.19, 22.7], [3.05, 0.17, 22.12], [1.3, 1.18, 22.12], [-2.2, 5.22, 21.54], [2.46, 1.17, 20.34], [3.64, 3.21, 20.34], [1.3, 3.2, 33.36], [1.3, 5.22, 32.78], [3.05, 4.21, 32.78], [6.55, 0.17, 32.2], [0.71, 2.18, 31.0], [1.89, 4.22, 31.0], [6.55, 0.17, 29.81], [3.05, 4.21, 29.23], [1.3, 5.22, 29.23], [1.3, 3.2, 28.65], [2.46, 5.21, 27.45], [0.14, 1.19, 27.45], [1.3, 3.2, 26.25], [1.3, 5.22, 25.67], [3.05, 4.21, 25.67], [6.55, 0.17, 25.09], [0.71, 2.18, 23.9], [1.89, 4.22, 23.9], [6.55, 0.17, 22.7], [3.05, 4.21, 22.12], [1.3, 5.22, 22.12], [1.3, 3.2, 21.54], [2.46, 5.21, 20.34], [0.14, 1.19, 20.34]], "relaxed_positions_A": [[1.75, 1.01, 6.96], [-0.0, 2.02, 9.77], [1.75, 1.01, 12.53], [-0.25, 2.13, 15.32], [1.33, 1.19, 17.96], [-0.0, 4.04, 6.96], [-1.75, 5.05, 9.77], [0.0, 4.04, 12.53], [-2.0, 5.17, 15.26], [-0.42, 4.22, 17.95], [5.25, 1.01, 6.96], [3.5, 2.02, 9.77], [5.25, 1.01, 12.53], [3.38, 2.06, 15.46], [4.82, 1.18, 18.63], [3.5, 4.04, 6.96], [1.75, 5.05, 9.77], [3.5, 4.04, 12.53], [1.5, 5.17, 15.33], [3.14, 4.26, 17.96], [4.8, 1.18, 33.38], [4.8, 3.2, 32.8], [-0.45, 2.19, 32.8], [-0.45, 4.21, 32.22], [4.21, 0.16, 31.03], [5.39, 2.2, 31.03], [-0.45, 4.21, 29.83], [-0.45, 2.19, 29.25], [4.8, 3.2, 29.25], [4.8, 1.18, 28.67], [-1.04, 3.19, 27.47], [0.14, 5.23, 27.47], [4.8, 1.18, 26.28], [4.8, 3.2, 25.7], [-0.45, 2.19, 25.7], [-0.45, 4.21, 25.06], [4.23, 0.19, 23.91], [5.38, 2.18, 23.91], [-0.45, 4.21, 22.74], [-0.43, 2.18, 22.16], [4.79, 3.21, 22.16], [4.8, 1.18, 21.55], [-1.03, 3.2, 20.39], [0.14, 5.22, 20.39], [-2.2, 5.22, 33.38], [1.3, 1.18, 32.8], [3.05, 0.17, 32.8], [3.05, 2.19, 32.22], [4.21, 4.2, 31.03], [1.89, 0.18, 31.03], [3.05, 2.19, 29.83], [3.05, 0.17, 29.25], [1.3, 1.18, 29.25], [-2.2, 5.22, 28.67], [2.46, 1.17, 27.47], [3.64, 3.21, 27.47], [-2.2, 5.22, 26.28], [1.3, 1.18, 25.7], [3.05, 0.17, 25.7], [3.05, 2.19, 25.08], [4.22, 4.21, 23.91], [1.89, 0.17, 23.91], [3.03, 2.21, 22.76], [3.04, 0.18, 22.16], [1.3, 1.18, 22.15], [-2.19, 5.22, 21.35], [2.48, 1.19, 20.4], [3.63, 3.19, 20.4], [1.3, 3.2, 33.38], [1.3, 5.22, 32.8], [3.05, 4.21, 32.8], [6.55, 0.17, 32.22], [0.71, 2.18, 31.03], [1.89, 4.22, 31.03], [6.55, 0.17, 29.83], [3.05, 4.21, 29.25], [1.3, 5.22, 29.25], [1.3, 3.2, 28.67], [2.46, 5.21, 27.47], [0.14, 1.19, 27.47], [1.3, 3.2, 26.28], [1.3, 5.22, 25.7], [3.05, 4.21, 25.7], [6.55, 0.17, 25.08], [0.72, 2.19, 23.91], [1.88, 4.21, 23.91], [6.58, 0.16, 22.76], [3.05, 4.21, 22.15], [1.32, 5.21, 22.16], [1.3, 3.2, 21.35], [2.47, 5.23, 20.4], [0.13, 1.18, 20.4]], "largest_force_eV_per_A": 0.026}, "run_times": ["structure search with the learned potential PET-MAD and D3 (92 atoms): 70 s on 16 vCPUs (AMD EPYC).", "r²SCAN+rVV10 relaxation of a slab in our DFT code, 7 runs (20 to 92 atoms): 82 to 4,883 s each on 16 vCPUs (AMD EPYC, Intel Xeon).", "r²SCAN+rVV10 single point of a slab in our DFT code, 2 runs (92 atoms): 505 to 1,116 s each on 60 vCPUs (AMD EPYC).", "r²SCAN+rVV10 single point of a slab in our DFT code, 3 runs (20 to 72 atoms): 45 to 3,119 s each on 16 vCPUs (Intel Xeon)."]}